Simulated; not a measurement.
{"title": "Selective deposition: binding and first reactions of Hhfac [hexafluoroacetylacetone (enol)] on bare Cu(111)", "notation": "A star marks what is bound to the surface. hfac is hexafluoroacetylacetonato.", "series": [{"series": "Selective deposition: Hhfac [hexafluoroacetylacetone (enol)] on each surface", "what_changes": "the surface"}, {"series": "Selective deposition: each inhibitor on bare Cu(111)", "what_changes": "the inhibitor"}], "method": {"slab": "The slab was cut from the bulk crystal, with 4 atomic layers. The lowest 2 are held at the bulk's places. For this record DFT relaxed all but the 32 held atoms of the slab's 64 (Cu₆₄), in a periodic cell of 10.07 by 10.07 Å at 120° (0.88 nm²) that is 27.5 Å high.", "dft": "Plane-wave PAW DFT, with a cutoff of 570 eV (around which the plane waves fade out), a 4×4 mesh of k-points shifted from Γ by 0.5 and 0.5 of a step, Gaussian smearing of 0.2 eV and a dipole correction. Each gas is one molecule in a box, at the same cutoff. Structures were converged on r²SCAN+rVV10's own forces, to 0.03 eV/Å unless a doubt says otherwise, by our optimiser, in which a learned potential only chooses the next point. Each energy is then a single point with a search for lower electronic states, magnetic ones included. The values in optB88-vdW, rev-vdW-DF2 and RPBE are such single points on r²SCAN+rVV10's structures, and not those methods' own minima or saddles. RPBE has no dispersion term, so can put a state that dispersion binds, as it does a large adsorbed molecule, far too high.", "search_for_poses": "Poses of the whole molecule were proposed by the learned potential PET-MAD-S 1.6.0 and another learned potential, from 240 starts and by brief heating. DFT relaxed 6 of the lowest. The bound state is the lowest that stayed whole, of those and of the reactions' own starts, and a lower one may exist.", "search_for_reactions": "The sorts of reaction were chosen by rule, from the molecule's groups and the face's sites. Each was searched with the potential PET-MAD (PET-MAD-S 1.6, learned from r²SCAN without spin), with D3(BJ) added, from many docked starts at a few sites of each kind and from the lowest poses, by climbing from half-made bonds and by driving them. DFT followed the likeliest paths of the likeliest sorts, going by their tops and by how firmly their products are held. A product is its own path's, and a lower one may lie at another site. A saddle has a negative curvature in DFT, and was followed down on both sides. No barrier was searched for between the gas, the bound state and a path's own start. A lower path, or another reaction altogether, may exist.", "warnings": "The optimiser's points go through the program's interface for dynamics, which can warn of a trajectory's energy whenever the search jumps to an unrelated structure. A real change of electronic state at a given structure shows against its single point, and is then listed as a doubt.", "states": "All of these are r²SCAN+rVV10's, unless a key names another method. An atom's number is its place in the cell, and a bonded neighbour is any atom within about 1.3 times the sum of the covalent radii, which at a saddle can be a mere contact. Energies count from the surface before the step, with any arriving gas far away. An imaginary wavenumber is from DFT's curvature along a direction that the optimiser's model gave, so its size is a lower limit. Where a molecule has no bound empty level, its LUMO is a state of its box. A d band's centre is taken from 10 eV below the Fermi level to 5 eV above. The dipole is the whole cell's, and is positive where its positive end is on top. Lists of vibrations hold the other atoms still, and so can give a smaller imaginary one. Positions are those of the molecule and the atoms that hold it, with the vacuum along +z."}, "known_errors": ["This method's transition states missed our check against measurements: r²SCAN+rVV10 put 18 of 19, mostly of small molecules on silicon and metals, lower against the gas than experiments do, and was off by 0.38 eV on average (76% of their mean size, or 3.7 decades in a rate at 250 °C), and rev-vdW-DF2 by 0.30 eV (59%). A second check judged r²SCAN+rVV10's mean errors by pass marks that we fixed beforehand. Its measurements are mostly of small molecules, and its desorptions mostly of weakly bound ones, near 200 K. The 55 free-energy barriers to desorption from metals were 22% off, mostly too high, which passes, but is no better than guessing one value for all (rev-vdW-DF2 was 30% off, mostly too low, and misses). Without Au and Ag r²SCAN+rVV10's error is 32%, which would miss. The 31 on bare oxides and graphite were 18% off, which passes (rev-vdW-DF2 was 29% off, and misses). The 20 prefactors of desorption were 1.5 decades off, mostly too high, which only just passes, but is no better than guessing one value for all. The 16 free-energy barriers to a first reaction on metals were 26% off, mostly too low, which misses (rev-vdW-DF2 was 26% off, mostly too low, and misses). The 14 free-energy barriers to a layer's decomposition on metals were 51% off, mostly too high, which misses, and is no better than guessing one value for all (rev-vdW-DF2 was 50% off, and misses). The worst was four times too high, in a perfect layer that left its fragments no free site, and 3 more layers gave no value. The 10 chances that a precursor reacts at a collision were 4.2 decades off, too high in 8, which misses, and is no better than guessing one value for all (rev-vdW-DF2 was 4.0 decades off, too high in 8, and misses). About half of those references are our estimates from the dose that saturates a face, whereas the calculation is for its best site. The 12 chances that H₂ or CH₄ reacts at a collision with a metal were 1.6 decades off, too high in 12, which passes (rev-vdW-DF2 was 1.0 decades off, too high in 10, and passes). The 43 full layers' densities were 27% off, which misses. On metals the outcome was right for 42 of 43 molecules that react on heating, and 18 of 27 that leave whole, which misses. Another 5 of its slowest cases hadn't ended. No rate was checked for a precursor of Mo, Ru or Hf, on a native oxide, or for any precursor on a layer.", "In r²SCAN+rVV10, 39 bound states moved by 0.02 eV on average (1% of the binding), and by 0.2 eV at most. The tops of 34 fastest reactions moved by 0.11 eV (11% of the barrier): four were lower by 0.1 to 0.5 eV, and three were higher, the worst by 0.8 and 1.2 eV. Once a slower reaction's top fell by 0.5 eV, which made it the fastest. Both searches share their potentials and their rules for sites, so they can miss the same path.", "Outside the rates, energies are electronic ones, extrapolated to no smearing, with no zero-point, thermal or entropy terms and no spin–orbit coupling. They hold for this slab and coverage, and the slab's size wasn't varied for this case.", "The face is one ideal slab, without steps, defects or impurities other than any that its description names, and it carries one such molecule in each cell.", "These are calculated steps on ideal slabs, and no forecast of whether or where a film grows, even where the methods agree. A rule that we built on such steps called 22 of 50 published cases of selective deposition rightly (44%), where always saying “no selectivity” gets 25."], "binding": {"value": {"quantity": "adsorption energy, which is negative where it binds. With its sign turned it's the barrier to desorption, if none lies in the way of adsorption", "eV": {"r²SCAN+rVV10": -0.82, "optB88-vdW": -0.27, "rev-vdW-DF2": -0.12, "RPBE": 1.86}, "agreement": "The slab's 3 methods with dispersion agree on the sign, and span 0.70 eV, or 85% of r²SCAN+rVV10's value. RPBE, without dispersion, has the opposite sign to r²SCAN+rVV10."}, "relaxed_poses_above_the_lowest_in_r²SCAN+rVV10_eV": "0.00, 0.01, 0.02, 0.13, 0.13, 0.14. These are the relaxations' own energies, before any search for a lower magnetic state.", "held_by": "2 bonds between its C and the face's Cu and 2 bonds between its O and the face's Cu", "shortest_distances_Å": {"its C to the face's Cu": 2.02, "its O to the face's Cu": 2.09}, "its_most_stretched_bond": "C–O, by 10%", "states": {"the surface alone": {"bonded_neighbours_Å": {"Cu54": "9 Cu at 2.50 to 2.52", "Cu58": "9 Cu at 2.50 to 2.52"}, "bader_charges_e": {"Cu54": -0.03, "Cu58": -0.03}, "work_function_eV": 4.93, "d_band_centres_from_the_fermi_level_eV": {"Cu54": -2.64, "Cu58": -2.64}, "dipole_e_Å": 0.0}, "the free molecule": {"bonded_neighbours_Å": {"O65": "C66 1.23", "C68": "O69 1.31, C67 1.36, C70 1.52", "F71": "C70 1.34"}, "bader_charges_e": {"O65": -1.15, "C68": 0.7, "F71": -0.67}, "homo_lumo_gap_eV": {"r²SCAN+rVV10": 3.76}}, "the bound molecule": {"bonded_neighbours_Å": {"Cu54": "C68 2.02, 9 Cu at 2.46 to 2.69", "Cu58": "O65 2.09, 9 Cu at 2.44 to 2.69", "O65": "C66 1.34, Cu58 2.09, Cu63 2.20", "C68": "O69 1.43, C67 1.45, C70 1.51, Cu54 2.02", "F71": "C70 1.35"}, "bader_charges_e": {"Cu54": 0.1, "Cu58": 0.17, "O65": -1.17, "C68": 0.35, "F71": -0.66, "sum over the atoms from the gas": -1.05}, "work_function_eV": 5.03, "dipole_e_Å": -0.03}}, "vibrations": {"method": "r²SCAN+rVV10, harmonic, with imaginary wavenumbers written as negative", "moving_atoms": "C5H2F6O2", "zero_point_energy_less_the_reactants_eV": -0.07, "wavenumbers_per_cm": [3626, 3166, 1495, 1356, 1324, 1232, 1202, 1193, 1135, 1120, 1111, 1097, 1045, 968, 856, 838, 773, 734, 687, 628, 600, 576, 567, 526, 473, 449, 444, 421, 356, 321, 313, 273, 265, 215, 180, 174, 123, 119, 93, 81, 72, 52, 46, 42, 31]}, "positions_Å": "Cu54 1.17 7.97 12.19; Cu58 3.86 7.97 12.11; Cu59 2.44 10.23 12.23; Cu63 5.07 10.17 12.20; O65 4.19 9.05 13.87; C66 3.11 9.71 14.29; C67 1.85 9.14 14.40; C68 1.51 7.74 14.17; O69 2.56 6.78 14.33; C70 0.37 7.28 15.05; F71 0.70 7.29 16.35; F72 0.00 6.01 14.77; F73 -0.72 8.06 14.91; C74 3.39 10.93 15.15; F75 3.76 10.55 16.38; F76 4.40 11.69 14.67; F77 2.31 11.73 15.28; H78 1.06 9.76 14.81; H79 3.39 7.25 14.54"}, "reactions": [{"sort": "scission of its O–H bond", "equation": "Hhfac → hfac* + H*, by O–H scission", "reacting_bonds": {"where_the_path's_search_began": "over one Cu atom", "bonds_to_break": ["O69–H79"], "pairs_that_the_search_drew_together": ["H79–Cu60", "O69–Cu60"]}, "outcome": "One saddle was found on the path.", "values": [{"quantity": "barrier, from the bound molecule to the highest saddle", "eV": {"r²SCAN+rVV10": 0.84, "optB88-vdW": 0.48, "rev-vdW-DF2": 0.52, "RPBE": -0.19}, "agreement": "The slab's 3 methods with dispersion span 0.36 eV, or 43% of r²SCAN+rVV10's value. RPBE, without dispersion, has the opposite sign to r²SCAN+rVV10."}, {"quantity": "energy of the highest saddle, from the reactants apart", "eV": {"r²SCAN+rVV10": 0.01, "optB88-vdW": 0.21, "rev-vdW-DF2": 0.4, "RPBE": 1.67}, "agreement": "The slab's 3 methods with dispersion agree on the sign, and span 0.39 eV."}, {"quantity": "reaction energy with all the products on the surface, from the reactants apart", "eV": {"r²SCAN+rVV10": -1.12, "optB88-vdW": -0.74, "rev-vdW-DF2": -0.52, "RPBE": 0.81}, "agreement": "The slab's 3 methods with dispersion agree on the sign, and span 0.60 eV, or 54% of r²SCAN+rVV10's value. RPBE, without dispersion, has the opposite sign to r²SCAN+rVV10."}], "states": [{"state": "the path's start", "is": "a minimum", "energy_eV": -0.42, "lengths_Å": {"O69–H79": 0.98, "H79–Cu60": 2.75, "O69–Cu60": 2.72}, "bonded_neighbours_Å": {"Cu60": "9 Cu at 2.49 to 2.54", "O69": "H79 0.98, C68 1.33", "H79": "O69 0.98"}, "bader_charges_e": {"Cu60": 0.02, "O69": -1.16, "H79": 0.62, "sum over the atoms from the gas": -0.2}, "work_function_eV": 4.42, "dipole_e_Å": 0.25, "other_bonds_since_the_reactants": "Cu64–O65 formed"}, {"state": "the saddle", "is": "a saddle", "energy_eV": 0.01, "lengths_Å": {"O69–H79": 1.29, "H79–Cu60": 2.01, "O69–Cu60": 2.42}, "imaginary_wavenumber_per_cm": 1255, "bonded_neighbours_Å": {"Cu60": "9 Cu at 2.50 to 2.55", "O69": "C68 1.28", "H79": "none"}, "bader_charges_e": {"Cu60": 0.14, "O69": -1.13, "H79": 0.18, "sum over the atoms from the gas": -0.62}, "work_function_eV": 4.88, "dipole_e_Å": 0.03, "other_bonds_since_the_reactants": "Cu64–O65 formed"}, {"state": "the path's end", "is": "a minimum", "energy_eV": -1.12, "lengths_Å": {"O69–H79": 3.67, "H79–Cu60": 1.73, "O69–Cu60": 2.96}, "bonded_neighbours_Å": {"Cu60": "H79 1.73, 9 Cu at 2.47 to 2.56", "O69": "C68 1.26, Cu64 1.98", "H79": "Cu56 1.72, Cu55 1.73, Cu60 1.73"}, "bader_charges_e": {"Cu60": 0.14, "O69": -1.2, "H79": -0.29, "sum over the atoms from the gas": -1.14}, "work_function_eV": 5.06, "dipole_e_Å": -0.05, "other_bonds_since_the_reactants": "Cu52–O65, Cu55–H79, Cu56–H79 and Cu64–O69 formed"}], "vibrations_at_its_top": {"method": "r²SCAN+rVV10, harmonic, with imaginary wavenumbers written as negative", "moving_atoms": "C5H2F6O2", "zero_point_energy_less_the_reactants_eV": -0.24, "wavenumbers_per_cm": [3208, 1596, 1538, 1462, 1309, 1243, 1200, 1182, 1153, 1118, 1089, 1076, 942, 905, 838, 802, 751, 734, 703, 650, 602, 572, 566, 520, 501, 437, 425, 342, 322, 298, 259, 238, 229, 185, 140, 111, 83, 55, 47, 36, 32, 26, 22, 16, -1257]}, "positions_Å": {"the saddle": "Cu60 6.28 3.63 12.17; Cu64 8.82 3.64 12.23; O65 8.46 3.80 14.21; C66 8.50 2.94 15.11; C67 7.41 2.27 15.71; C68 6.09 2.46 15.34; O69 5.66 3.32 14.49; C70 5.02 1.55 15.94; F71 5.35 1.12 17.17; F72 4.86 0.46 15.16; F73 3.84 2.17 16.02; C74 9.90 2.50 15.60; F75 10.24 1.31 15.05; F76 10.83 3.39 15.25; F77 9.94 2.35 16.93; H78 7.62 1.56 16.50; H79 4.95 2.91 13.49", "the path's end": "Cu52 11.33 3.63 12.21; Cu55 5.03 1.45 12.17; Cu56 3.79 3.64 12.17; Cu60 6.26 3.64 12.17; Cu64 8.80 3.63 12.21; O65 11.39 3.78 14.18; C66 11.19 2.98 15.13; C67 9.97 2.54 15.64; C68 8.72 2.92 15.14; O69 8.46 3.67 14.16; C70 7.47 2.33 15.82; F71 7.71 1.85 17.04; F72 7.02 1.29 15.06; F73 6.49 3.23 15.89; C74 12.47 2.41 15.76; F75 12.90 1.37 15.01; F76 13.45 3.32 15.78; F77 12.29 1.95 17.01; H78 9.99 1.89 16.50; H79 5.02 2.90 13.12"}}, {"sort": "scission of one of its C–H bonds", "equation": "Hhfac → C₅HF₆O₂* + H*, by C–H scission", "reacting_bonds": {"where_the_path's_search_began": "at a C bonded to two C and one H, over one Cu atom", "bonds_to_break": ["C67–H78"], "pairs_that_the_search_drew_together": ["H78–Cu60", "C67–Cu60"]}, "outcome": "One saddle was found on the path.", "values": [{"quantity": "barrier, from the bound molecule to the highest saddle", "eV": {"r²SCAN+rVV10": 1.59, "optB88-vdW": 1.34, "rev-vdW-DF2": 1.31, "RPBE": 0.77}, "agreement": "The slab's 3 methods with dispersion span 0.28 eV, or 18% of r²SCAN+rVV10's value."}, {"quantity": "energy of the highest saddle, from the reactants apart", "eV": {"r²SCAN+rVV10": 0.76, "optB88-vdW": 1.08, "rev-vdW-DF2": 1.18, "RPBE": 2.63}, "agreement": "The slab's 3 methods with dispersion agree on the sign, and span 0.42 eV, or 55% of r²SCAN+rVV10's value. RPBE, without dispersion, has the same sign as r²SCAN+rVV10."}, {"quantity": "reaction energy with all the products on the surface, from the reactants apart", "eV": {"r²SCAN+rVV10": -0.27, "optB88-vdW": 0.17, "rev-vdW-DF2": 0.27, "RPBE": 1.72}, "agreement": "The slab's 3 methods with dispersion disagree on the sign, and span 0.54 eV, or 200% of r²SCAN+rVV10's value. RPBE, without dispersion, has the opposite sign to r²SCAN+rVV10."}], "states": [{"state": "the saddle", "is": "a saddle", "energy_eV": 0.76, "lengths_Å": {"C67–H78": 1.69, "H78–Cu60": 1.68, "C67–Cu60": 2.14}, "imaginary_wavenumber_per_cm": 886, "bonded_neighbours_Å": {"Cu60": "H78 1.68, C67 2.14, 9 Cu at 2.53 to 2.61", "C67": "C68 1.36, C66 1.38, Cu60 2.14", "H78": "Cu60 1.68, Cu57 1.77"}, "bader_charges_e": {"Cu60": 0.16, "C67": -0.2, "H78": -0.09, "sum over the atoms from the gas": -0.71}, "work_function_eV": 5.22, "dipole_e_Å": -0.13, "other_bonds_since_the_reactants": "Cu56–O65 and Cu57–H78 formed"}, {"state": "the path's end", "is": "a minimum", "energy_eV": -0.27, "lengths_Å": {"C67–H78": 3.22, "H78–Cu60": 1.74, "C67–Cu60": 2.48}, "bonded_neighbours_Å": {"Cu60": "H78 1.74, 9 Cu at 2.49 to 2.62", "C67": "C68 1.37, C66 1.41, Cu55 2.04", "H78": "Cu61 1.71, Cu57 1.72, Cu60 1.74"}, "bader_charges_e": {"Cu60": 0.19, "C67": -0.24, "H78": -0.3, "sum over the atoms from the gas": -0.92}, "work_function_eV": 5.38, "dipole_e_Å": -0.21, "other_bonds_since_the_reactants": "Cu55–C67, Cu56–O65, Cu57–H78 and Cu61–H78 formed"}]}], "rates": {"about": "Rates are by transition-state theory, from each named method's energies on r²SCAN+rVV10's structures, with a value for each temperature. The spread is the range of the methods' logarithms. rev-vdW-DF2 and optB88-vdW are close kin, so their agreement shows little. Gases are ideal, with their translation, rigid rotation, symmetry number and spin. Calculated vibrations are r²SCAN+rVV10's harmonic ones, of the whole molecule and of the surface's light atoms that it engages. A small imaginary one counts as real, and any under 50 cm⁻¹ is raised to that. Estimated vibrations come from a rule of ours, which turns a gas's rigid motions into soft vibrations and is fitted to calculated ones, so their prefactors are only typical ones. On 919 calculated states, most of them outside that fit, it misses the free energy's thermal part by 12% on average (about 13-fold in a rate at 280 °C), and by far more with bulky ligands, so it's shifted to match a like calculated state where there is one. Every site is taken to cover 0.2 nm², to match the calculated one, to ignore its neighbours and to trap each molecule that strikes it while it's empty. Desorption follows from that by detailed balance. “At once” marks a constant over kT/h, about 10¹³ s⁻¹, where this theory fails and no spread is given. A reaction's rate is how fast an unreacted site is converted for good, if that were its only reaction. A product can fall back until its by-product leaves, or until a further step uses it up, which is assumed to take a second. Only the time that a site spends unreacted is counted, so a rate can exceed that step's. An H atom that splits off an arriving molecule on a metal is assumed not to return. The rate includes the wait for a molecule, so it can't exceed the collisions, and methods that all reach that limit may still differ on the barrier. Tunnelling, other conformers and a weakly bound molecule's free gliding are left out, so the spread isn't the whole error. These are single steps on an ideal face, and not rates of growth.", "celsius": [150, 250, 350, 450], "gas_pressure_Pa": 10, "log10_collisions_with_a_site_per_second": [4.2, 4.2, 4.2, 4.1], "the_whole_molecule": {"vibrations": "calculated", "entropy_of_adsorption_J_per_mol_K_at_250_C_and_1_bar": -196, "desorption": {"log10_prefactor_per_second_at_250_C": 18.2, "arrhenius_activation_energy_eV_at_250_C": {"r²SCAN+rVV10": 0.78}, "log10_rate_constant_per_second": {"r²SCAN+rVV10": [8.9, 10.7, 11.9, 12.7], "rev-vdW-DF2": ["at once", "at once", "at once", "at once"], "optB88-vdW": ["at once", "at once", "at once", "at once"]}}, "log10_share_of_sites_taken_if_it_did_not_react": {"r²SCAN+rVV10": [-4.7, -6.5, -7.7, -8.6], "rev-vdW-DF2": [-13.1, -13.3, -13.4, -13.5], "optB88-vdW": [-11.3, -11.9, -12.3, -12.5], "spread": [8.4, 6.8, 5.7, 4.9]}}, "reactions": [{"equation": "Hhfac → hfac* + H*, by O–H scission", "note": "By r²SCAN+rVV10 at 150 °C its H could return within a second, so its rate holds only if that H is carried off.", "vibrations": "calculated", "over_its_transition_state_from_the_bound_molecule": {"log10_prefactor_per_second_at_250_C": 14.1, "arrhenius_activation_energy_eV_at_250_C": {"r²SCAN+rVV10": 0.7, "rev-vdW-DF2": 0.39, "optB88-vdW": 0.34}, "log10_rate_constant_per_second": {"r²SCAN+rVV10": [5.7, 7.3, 8.4, 9.2], "rev-vdW-DF2": [9.5, 10.4, 11.0, 11.4], "optB88-vdW": [10.0, 10.8, 11.3, 11.7], "spread": [4.3, 3.5, 2.9, 2.5]}}, "log10_reverse_rate_constant_per_second": {"r²SCAN+rVV10": [0.8, 3.2, 4.9, 6.1], "rev-vdW-DF2": [3.3, 5.3, 6.6, 7.6], "optB88-vdW": [2.9, 4.9, 6.3, 7.4], "spread": [2.5, 2.1, 1.7, 1.5]}, "log10_chance_that_a_colliding_molecule_reacts_before_it_leaves": {"r²SCAN+rVV10": [-3.2, -3.4, -3.5, -3.5], "rev-vdW-DF2": [-7.8, -7.1, -6.6, -6.2], "optB88-vdW": [-5.5, -5.3, -5.1, -4.9], "spread": [4.6, 3.7, 3.1, 2.7]}, "log10_rate_per_site_per_second_if_it_were_the_only_reaction": {"r²SCAN+rVV10": [1.1, 0.8, 0.7, 0.6], "rev-vdW-DF2": [-3.6, -2.9, -2.4, -2.1], "optB88-vdW": [-1.3, -1.1, -0.9, -0.8], "spread": [4.7, 3.7, 3.1, 2.7]}}, {"equation": "Hhfac → C₅HF₆O₂* + H*, by C–H scission", "note": "By r²SCAN+rVV10 at 150 °C its H could return within a second, so its rate holds only if that H is carried off.", "vibrations": "calculated and estimated", "over_its_transition_state_from_the_bound_molecule": {"log10_prefactor_per_second_at_250_C": 14.1, "log10_rate_constant_per_second": {"r²SCAN+rVV10": [-3.2, 0.1, 2.3, 4.0], "rev-vdW-DF2": [0.1, 2.8, 4.6, 6.0], "optB88-vdW": [-0.3, 2.4, 4.3, 5.7], "spread": [3.3, 2.7, 2.3, 2.0]}}, "log10_rate_per_site_per_second_if_it_were_the_only_reaction": {"r²SCAN+rVV10": [-7.9, -6.4, -5.4, -4.6], "rev-vdW-DF2": [-12.9, -10.5, -8.8, -7.5], "optB88-vdW": [-11.6, -9.5, -7.9, -6.8], "spread": [5.0, 4.1, 3.4, 2.9]}}]}, "run_times": ["placing of the adsorbate's starts, by geometry alone: 4 s on 4 vCPUs (AMD EPYC).", "relaxations with a learned potential, and not DFT, 2 runs (79 atoms): 1 to 48 s each on one shared H100.", "anneals by molecular dynamics, and relaxations with a learned potential, and not DFT, 3 runs (79 atoms): 30 to 56 s each on one shared H100.", "search for poses with the learned potential PET-MAD-S 1.6.0 and D3 (79 atoms): 1,268 s on 16 vCPUs (AMD EPYC).", "r²SCAN+rVV10 relaxation, with the learned potential PET-MAD choosing the steps, 9 runs (64 to 79 atoms): 93 to 541 s each on 16 vCPUs (AMD EPYC).", "r²SCAN+rVV10 single point, with a search for lower electronic states, 10 runs (64 to 79 atoms): 604 to 1,554 s each on 16 vCPUs (AMD EPYC).", "r²SCAN+rVV10 relaxation of a molecule in the DFT code, with the learned potential PET-MAD choosing the steps (15 atoms): 28 s on 8 vCPUs (AMD EPYC).", "r²SCAN+rVV10 single point of a molecule in the DFT code, with a search for lower electronic states (15 atoms): 30 s on 8 vCPUs (AMD EPYC).", "search for the step's paths with the learned potential PET-MAD and D3(BJ), 2 runs (79 atoms): 1,987 to 3,700 s each on 16 vCPUs (AMD EPYC).", "search for the step's paths with the learned potential PET-MAD and D3(BJ), 2 runs (79 atoms): 2,137 to 2,470 s each on 32 vCPUs (AMD EPYC, Intel Xeon).", "r²SCAN+rVV10 search for saddles and their ends in the DFT code, with the learned potential PET-MAD choosing the steps, 2 runs (79 atoms): 3,249 to 4,385 s each on 16 vCPUs (AMD EPYC).", "rev-vdW-DF2 single point of a molecule in the DFT code, with a search for lower electronic states (15 atoms): 26 s on 8 vCPUs (AMD EPYC).", "optB88-vdW single point of a molecule in the DFT code, with a search for lower electronic states (15 atoms): 75 s on 8 vCPUs (Intel Xeon).", "RPBE single point of a molecule in the DFT code, with a search for lower electronic states (15 atoms): 11 s on 8 vCPUs (AMD EPYC).", "rev-vdW-DF2 single point, with a search for lower electronic states, 2 runs (64 to 79 atoms): 406 to 632 s each on 16 vCPUs (AMD EPYC, Intel Xeon).", "optB88-vdW single point, with a search for lower electronic states, 2 runs (64 to 79 atoms): 259 to 523 s each on 16 vCPUs (AMD EPYC).", "RPBE single point, with a search for lower electronic states, 2 runs (64 to 79 atoms): 323 to 473 s each on 16 vCPUs (AMD EPYC).", "rev-vdW-DF2 single points on 3 structures in the DFT code, with a search for lower electronic states, 2 runs (79 atoms): 1,834 to 2,163 s each on 16 vCPUs (AMD EPYC).", "optB88-vdW single points on 3 structures in the DFT code, with a search for lower electronic states, 2 runs (79 atoms): 1,568 to 1,693 s each on 16 vCPUs (AMD EPYC, Intel Xeon).", "RPBE single points on 3 structures in the DFT code, with a search for lower electronic states, 2 runs (79 atoms): 1,502 to 1,519 s each on 16 vCPUs (AMD EPYC).", "r²SCAN+rVV10 force constants by finite differences in the DFT code, 6 runs (79 atoms): 3,013 to 3,814 s each on 16 vCPUs (AMD EPYC, Intel Xeon).", "r²SCAN+rVV10 force constants by finite differences in the DFT code (15 atoms): 418 s on 8 vCPUs (AMD EPYC)."]}